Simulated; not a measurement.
{"formula": "YCuMnTe3", "space_group": "Cmcm", "property": "effective masses", "method": {"name": "r²SCAN+rVV10 without spin–orbit coupling or phonons, as the bare bands' conductivity masses, averaged over each edge's carriers at 300 K", "program": "The DFT code and BoltzTraP2 26.3.1", "known_error": "We have no test on magnets, whose masses depend strongly on the functional."}, "notes": ["The layers lie in the ac plane.", "A carrier's mass is the harmonic mean over directions.", "The distance to the next band is the least at one k-point, among the states within 0.1 eV of the edge.", "The moments are held in their order, which a real crystal may have lost at 300 K. Another order, even of nearly the same energy, can halve or double a heavy mass.", "Coordinates of k are in the reciprocal axes of the conventional cell.", "The remaining notes are on the crystal's structure and ground state.", "The ground state's two gaps alone don't show whether spin–orbit coupling has inverted the bands.", "Without a U, the gap in r²SCAN+rVV10 of a compound with moments on an open d shell can be several times too narrow.", "With spin–orbit coupling a gap in r²SCAN+rVV10 is usually too narrow, unless the bands are inverted, so it needn't be nearer the real one than the gap without.", "r²SCAN+rVV10 can choose the wrong magnetic order, or give one to a crystal that really has none."], "caution": "Some of these results are doubtful; see the notes after them.", "values": {"electron_mass_mₑ": 0.56, "electron_masses_by_direction_mₑ": {"along a": 0.21, "along c": 3.3, "along b": 5.1}, "electron_mass_within_layers_mₑ": 0.39, "electron_density_of_states_mass_mₑ": 1.3, "effective_density_of_conduction_states_at_300_K_per_cm3": 3.8e+19, "conduction_bottom_at": "zone-boundary point k = (0, 1, 0)", "distance_to_the_next_conduction_band_of_its_spin_eV": 0.29, "hole_mass_mₑ": 0.54, "hole_masses_by_direction_mₑ": {"along a": 0.21, "along c": 1.2, "along b": 17}, "hole_mass_within_layers_mₑ": 0.36, "hole_density_of_states_mass_mₑ": 1.6, "effective_density_of_valence_states_at_300_K_per_cm3": 5.3e+19, "valence_top_at": "Γ", "distance_to_the_next_valence_band_of_its_spin_eV": 0.01}, "structure": {"cell": {"a": 4.131, "b": 14.502, "c": 11.302}, "sites": [["Y", "4a", 0, 0, 0], ["Cu", "4c", 0, 0.479, 0.25], ["Mn", "4c", 0, 0.8669, 0.25], ["Te", "4c", 0, 0.0857, 0.25], ["Te", "8f", 0, 0.3527, 0.0742]], "relaxed_in": "r²SCAN+rVV10", "starting_structure": "a calculated one from the Open Quantum Materials Database"}, "ground_state": {"method": "r²SCAN+rVV10", "program": "dft", "energy_above_hull_meV_per_atom": 83, "magnetic_order": "antiferromagnetic"}, "notes_on_the_results": {"notes": ["Spin–orbit coupling, which is left out, takes much of r²SCAN+rVV10's gap, so the real masses may be far from these, and even several times lighter.", "The gap of these bands, 0.37 eV, is well under HSE06's, 0.78, but HSE06 can overstate the gaps of such compounds, so either may be the nearer.", "The real crystal may be a metal, without these band edges."]}, "run_times": {"this_property": ["r²SCAN+rVV10 single point with band energies, 6 runs (12 atoms, 108 k-points, spin-polarised): from 29 s (bands at 42 k-points) to 84 s (bands at 320 k-points) on 16 vCPUs (AMD EPYC), summing to 6.1 min.", "BoltzTraP2, band interpolation and Boltzmann transport (12 atoms, 12 bands, 639 irreducible k-points): 23 s on 4 vCPUs (AMD EPYC).", "Together these used 99 vCPU-minutes."]}}